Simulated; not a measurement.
{"material": "amorphous C₉₀Si₁₀ at 3.235 g/cm³", "family": "covalent amorphous films", "design": {"base": "C", "second": "Si", "second_percent": 10, "third": null, "third_percent": 0, "fourth": null, "fourth_percent": 0, "packing": 102}, "nominal_atomic_percent": {"C": 90.0, "Si": 10.0}, "method": "Learned potentials (NEPs) cooled 6 melts of about 100 atoms (starting temperature 5300 to 5700 K) at 13 to 750 K/ps, at the design's density. Of several coolings of each, the amorphous one of lowest energy was annealed by the learned potential PET-MAD. The amorphous ones were 5 from NEP89. r²SCAN+rVV10 then relaxed each glass's atoms at 0 K. Springs hindered gas molecules from forming while it was hot, and where there is Si they also hinder any O from bonding to C or H. The density is an input. So fast a quench leaves far more dangling bonds than a real film has, and the composition may really crystallise or unmix. VASP then calculated the cells in r²SCAN+rVV10 at one k-point, without spin. A learned potential proposes how the ions follow a strain or a field, and directions in which it slides are pinned. That can leave one cell's modulus a fifth too high. The moduli are Voigt's averages, an upper bound. Neighbours are counted within 0.4 Å of the sum of their covalent radii but not across four-membered rings, and their means are over the atoms other than hydrogen. The mean bond length averages each kind of bond's median, and leaves out bonds to hydrogen. The formation energy is from the elements' crystals and molecules, with no correction. The electrons' responses are plain r²SCAN's. The spectrum is of independent electrons on a finer mesh, with the empty bands raised by HSE06's shift. The index is at 633 nm, from ε∞ in a finite field, with that spectrum's dispersion.", "check_against_measurements": {"summary": "Against measurements on deposited films, at their measured densities, this method's mean error, and its root-mean-square error in a change, were: Young's modulus 15% high and 31% (9 cases, and 4 with no value); index 31% high and 76% (10 cases, and 7 with no value); dielectric constant κ 4% low and 23% (13 cases, and 1 with no value). Over amorphous materials of all sorts, they were 1% high and 2% for 50 bond lengths, and 1% high and 13% for 53 coordination numbers. The index did no better than predicting no change. No formation energy or thermal conductivity was compared.", "properties": {"Young's modulus": {"bar": "missed, with an error in a change of 31%, against a bar of 22% and 143% for predicting no change", "least_change_taken_as_resolved": "37%"}, "dielectric constant κ": {"bar": "missed, with an error in a change of 23%, against a bar of 15% and 40% for predicting no change", "least_change_taken_as_resolved": "27%"}, "mean bond length": {"bar": "missed, with an error in a change of 2.7% among films, against a bar of 2% and 22% for predicting no change", "least_change_taken_as_resolved": "4%"}, "mean coordination number": {"bar": "missed, with an error in a change of 13% (15% among films), against a bar of 10% and 69% for predicting no change", "least_change_taken_as_resolved": "17%"}}, "failed": {"refractive index": "an error in a change of 76%, against a bar of 3.5% and 18% for predicting no change"}}, "caution": "Some of these results are doubtful; see the notes after them.", "density_g_per_cm3": {"mean": 3.235, "standard_error": 0.0, "cells": 5}, "youngs_modulus_gpa": {"mean": 620.132, "standard_error": 17.076, "cells": 5}, "mean_coordination": {"mean": 3.836, "standard_error": 0.027, "cells": 5}, "mean_bond_length_angstrom": {"mean": 1.613, "standard_error": 0.007, "cells": 5}, "formation_energy_ev_per_atom": {"mean": 0.6, "standard_error": 0.021, "cells": 5}, "pressure_gpa": {"mean": 10.367, "standard_error": 1.987, "cells": 5}, "neighbours": {"C": {"C": {"number": 3.387, "median_distance_angstrom": 1.525}, "Si": {"number": 0.391, "median_distance_angstrom": 1.901}}, "Si": {"C": {"number": 3.52, "median_distance_angstrom": 1.901}, "Si": {"number": 0.84, "median_distance_angstrom": 2.395}}}, "notes_on_the_results": {"remarks": ["1 of the 6 melts ended with crystallites or stacked layers, and is left out.", "Cell 1 gave no response to a field. Its gap in r²SCAN is under 0.25 eV, which is too narrow for a finite field.", "Cell 3 gave no ions' response. The learned potential, which proposes the ions' moves, kept sliding into other minima.", "Cell 4 gave no response to a field. Its ε∞ was very uneven or far too large, as a level in the gap can make it, and is left out.", "HSE06's highest filled and lowest empty levels at Γ, which may be a defect's, lie 0.52, 0.67, 0.74 eV apart in the cells. It puts the six levels on each side of the gap 0.62 eV further apart, on average, than r²SCAN does."]}, "run_times": ["melt and quenches on learned NEPs in LAMMPS, and an anneal on PET-MAD-S 1.6, 6 runs (100 atoms): 3,224 to 4,049 s each on 4 vCPUs (AMD EPYC, Intel Xeon).", "r²SCAN+rVV10 relaxation in VASP, 5 runs (100 atoms): 228 to 372 s each on 16 vCPUs (AMD EPYC, Intel Xeon).", "r²SCAN response to a field in VASP, with no result: 31 s on 16 vCPUs (AMD EPYC).", "r²SCAN+rVV10 elastic constants in VASP, 5 runs (100 atoms): 428 to 635 s each on 16 vCPUs (AMD EPYC, Intel Xeon).", "HSE06 levels in VASP, 3 runs (100 atoms): 41 to 75 s each on 16 vCPUs (AMD EPYC, Intel Xeon).", "r²SCAN optical spectrum in VASP, 3 runs (100 atoms): 225 to 253 s each on 16 vCPUs (AMD EPYC).", "r²SCAN response to a field in VASP, 2 runs (100 atoms): 766 to 871 s each on 16 vCPUs (AMD EPYC, Intel Xeon).", "r²SCAN+rVV10 force constants in VASP, with no result: 447 s on 16 vCPUs (AMD EPYC).", "r²SCAN+rVV10 force constants in VASP (100 atoms): 475 s on 16 vCPUs (AMD EPYC)."]}